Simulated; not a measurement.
{"formula": "MgZr2Ni2", "space_group": "P4/mbm", "property": "plasma frequency and Fermi velocity", "method": {"name": "r²SCAN", "program": "The DFT code and BoltzTraP2 26.3.1", "known_error": "In our tests on 28 metals, its plasma frequencies missed the measured ones by 13% in the median and were mostly too high, most of all in the magnets Fe and FeSn, at 1.7 and 2.6 times the measured."}, "notes": ["BoltzTraP2 interpolated the bands from 138 irreducible k-points. The sums over the Fermi surface are at 300 K, without spin–orbit coupling. The plasma frequency is Drude's, unscreened. All electrons are taken to have one mean free path λ, which isn't calculated. Correlations that make electrons heavier are left out."], "structure": {"cell": {"a": 7.287, "c": 3.218}, "sites": [["Mg", "2a", 0, 0, 0], ["Zr", "4h", 0.1669, 0.6669, 0.5], ["Ni", "4g", 0.3744, 0.8744, 0]], "relaxed_in": "r²SCAN", "starting_structure": "a calculated one from the Open Quantum Materials Database"}, "values": {"plasma_frequency_eV": 3.19, "rms_fermi_velocity_1e5_m_per_s": 3.2, "resistivity_times_mean_free_path_1e-16_ohm_m2": 17.2, "lowest_plasma_frequency_eV": 2.79, "highest_plasma_frequency_eV": 3.88, "resistivity_times_mean_free_path_along_best_axis_1e-16_ohm_m2": 12.8, "resistivity_times_mean_free_path_along_worst_axis_1e-16_ohm_m2": 20.7}, "ground_state": {"method": "r²SCAN", "program": "dft", "energy_above_hull_meV_per_atom": 0, "magnetic_order": "none"}, "notes_on_the_results": {"notes": ["The plasma frequency is 2.79 eV in the ab plane and 3.88 along c, with a root mean square of 3.19. On their own k-mesh, these sums have 0.65 states per eV and atom at the Fermi level.", "The resistivity times λ is 20.7 × 10⁻¹⁶ Ω m² in the ab plane and 12.8 along c, with a harmonic mean of 17.2."]}, "run_times": {"this_property": ["r²SCAN single point with band energies (10 atoms, 252 k-points, bands at 60 k-points): 16 s on 4 vCPUs (AMD EPYC).", "r²SCAN single point with band energies, 2 runs (10 atoms, 252 k-points): 9 s (bands at 138 k-points) and 13 s (bands at 320 k-points) on 16 vCPUs (AMD EPYC).", "BoltzTraP2, band interpolation and Boltzmann transport, 2 runs (10 atoms): 3 s (8 bands, 60 irreducible k-points) and 5 s (10 bands, 138 irreducible k-points) on 4 vCPUs (AMD EPYC).", "Together these used 7.5 vCPU-minutes."]}}